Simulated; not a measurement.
{"formula": "CaMg2As2", "space_group": "P-3m1", "property": "band gap under pressure", "method": {"name": "r²SCAN, from cells of slightly less and more volume with the shape and atoms relaxed, at 0 K", "program": "dft", "known_error": "In our tests of r²SCAN on nine mostly stiff crystals without moments, the gap's dE/d ln V was on average 1.0 eV from the measured one and its dE/dP 7 meV per GPa, though a soft crystal's error per GPa can be many times that."}, "notes": ["The remaining notes are on the crystal's structure and ground state.", "The gap in r²SCAN is typically 20 to 30% too narrow, by our tests."], "structure": {"cell": {"a": 4.347, "c": 7.116}, "sites": [["Ca", "1a", 0, 0, 0], ["Mg", "2d", "1/3", "2/3", 0.3662], ["As", "2d", "1/3", "2/3", 0.7493]], "relaxed_in": "r²SCAN", "starting_structure": "a measured one from the Crystallography Open Database"}, "values": {"gap_slope_with_pressure_meV_per_GPa": -23.2, "gap_slope_with_log_volume_eV": 1.27, "least_direct_gap_slope_with_log_volume_eV": -4.93, "hydrostatic_bulk_modulus_GPa": 54.6}, "ground_state": {"method": "r²SCAN", "program": "dft", "energy_above_hull_meV_per_atom": 0, "band_gap_eV": 1.67, "magnetic_order": "none"}, "notes_on_the_results": {"notes": ["With 2% less and more volume (steps of 0.02 in ln V), and the shape and atoms relaxed, the pressure changes by +1.13 and −1.05 GPa, which is a bulk modulus of 54.6 GPa. Each 1% of volume changes a by 0.30% and c by 0.40%.", "The r²SCAN gap changes by −26 meV when squeezed and by +25 meV when stretched, so dE/d ln V is 1.27 eV and dE/dP is −23.2 meV per GPa.", "The least direct gap changes by +99 meV when squeezed and by −98 meV when stretched, so its dE/d ln V is −4.93 eV and its dE/dP is 90.4 meV per GPa."]}, "run_times": {"this_property": ["r²SCAN relaxation in a fixed cell, 5 runs (5 atoms, 450 k-points): from 5 s (1 step) to 26 s (3 steps) on 4 vCPUs (AMD EPYC), summing to 53 s.", "r²SCAN single point with band energies, 3 runs (5 atoms, 108 k-points, bands at 47 k-points): 3 to 7 s each on 4 vCPUs (AMD EPYC), summing to 17 s.", "Together these used 4.7 vCPU-minutes."]}}